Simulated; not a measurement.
{"material": "amorphous Si₀.₇Ta₀.₃O₂.₁₅ on GaN", "family": "amorphous insulators on GaN and silicon carbide", "design": {"channel": "GaN", "host": "Si", "guest": "Ta", "share": 0.3, "nitrogen": 0}, "what": "one cell of amorphous Si₀.₇Ta₀.₃O₂.₁₅", "formula": "Ta10O73Si24", "method": "Quenched from the melt with the learned potential PET-MAD, which also gave the vibrations, and relaxed with its cell in r²SCAN (our DFT code). The gap with vibrations is from one snapshot, so its difference from the gap at rest is noisy. A gap is at Γ. It passes over one filled level for every 20 anions, and up to as many empty ones that are spread over fewer than ten atoms. The optical permittivity is from r²SCAN in VASP.", "check_against_measurements": {"summary": "Barriers for holes were compared with 18 photoemission values from three groups, mostly of simple oxides on GaN. A change of insulator within one group's values was 0.63 eV off, against 1.03 eV for predicting no change, but among the metal oxides alone it was hardly better than predicting no change. Barriers for electrons failed the same check (1.6 eV off, no better than no change), and oxynitrides, the interface's own dipole and the other properties are unchecked.", "properties": {"barrier for holes": {"bar": "missed, with an error in a change of 0.63 eV, where 0.5 was allowed and predicting no change gives 1.03", "least_change_taken_as_resolved": "0.65 eV"}}, "failed": {"barrier for electrons": "an error in a change of 1.63 eV, against a bar of 0.50 and 1.60 for predicting no change"}}, "known_limit": "Against 12 measured cases on GaN and SiC, ten of this method's conduction edges were within about 0.8 eV, as often high as low. MgO's was about 3 eV too low, and that of an oxide of Al and Ti 1.5 eV too high. So a change in the barrier for electrons between insulators was no better than predicting none.", "caveats": ["By our own rule, a cell is partly crystallised if its cations' strongest Bragg peak is over half a perfect crystal's. Glassy ones have 0.15 to 0.4 of it, and some lie between.", "The hybrid's gaps of these glasses can miss those of real films by about 2 eV either way. Silica's is 9.9 eV against a measured 8.9 (Afanas'ev and Stesmans, 2000), and MgO's barriers on GaN are 2.3 eV for holes and 0.1 for electrons, against a measured 1.2 and 2.8 (Supardan and colleagues, 2019)."], "quench_ps": 13.8, "partly_crystallised": false, "density_g_cm3": 3.613, "optical_permittivity_zz": 2.554, "gap_ev": {"r2scan": 4.831, "hse06": 6.006, "dielectric_dependent_pbe0": 8.202, "dielectric_dependent_pbe0_with_vibrations": 7.961}, "cations": {"Si": {"anions_around": 4.042, "median_bond_angstrom": 1.622}, "Ta": {"anions_around": 5.4, "median_bond_angstrom": 1.939}}, "largest_force_left_ev_angstrom": 0.019, "structure_from_learned_potential": {"lattice_angstrom": [[11.932, 0.0, 0.0], [0.0, 11.932, 0.0], [0.0, 0.0, 11.932]], "sites_fractional": [["O", 0.1082, 0.8715, 0.801], ["O", 0.8859, 0.7014, 0.2915], ["O", 0.7865, 0.6581, 0.0746], ["O", 0.0853, 0.5152, 0.7448], ["O", 0.1382, 0.8556, 0.2241], ["O", 0.4506, 0.6638, 0.9528], ["O", 0.3185, 0.0856, 0.0226], ["O", 0.932, 0.569, 0.8938], ["Si", 0.5511, 0.6784, 0.5657], ["O", 0.3724, 0.1312, 0.4697], ["Si", 0.5363, 0.3264, 0.9949], ["O", 0.9845, 0.059, 0.8177], ["O", 0.8679, 0.6853, 0.5469], ["Ta", 0.7857, 0.5654, 0.939], ["Ta", 0.4751, 0.1677, 0.5828], ["O", 0.6848, 0.9164, 0.459], ["Si", 0.4219, 0.0081, 0.0704], ["O", 0.3015, 0.7991, 0.8636], ["O", 0.9057, 0.8667, 0.8883], ["O", 0.3784, 0.289, 0.6846], ["Si", 0.7558, 0.2063, 0.5659], ["Si", 0.2674, 0.8239, 0.1872], ["Si", 0.7837, 0.5822, 0.5276], ["O", 0.5287, 0.2525, 0.2996], ["O", 0.1615, 0.4615, 0.1714], ["O", 0.1094, 0.4529, 0.956], ["Si", 0.3731, 0.7725, 0.9746], ["O", 0.621, 0.2103, 0.5345], ["O", 0.3166, 0.4985, 0.0103], ["O", 0.2009, 0.6961, 0.6919], ["Si", 0.183, 0.8481, 0.3564], ["O", 0.0987, 0.1474, 0.9871], ["O", 0.8254, 0.2694, 0.4624], ["O", 0.4777, 0.9561, 0.3712], ["Ta", 0.9824, 0.6924, 0.4296], ["O", 0.2693, 0.2006, 0.8516], ["Si", 0.8826, 0.8811, 0.0222], ["O", 0.7838, 0.3012, 0.2116], ["O", 0.5245, 0.0155, 0.5708], ["Si", 0.7772, 0.3198, 0.0769], ["O", 0.4814, 0.2719, 0.8848], ["O", 0.478, 0.0784, 0.1827], ["O", 0.4465, 0.3518, 0.5113], ["Ta", 0.8279, 0.377, 0.3482], ["Si", 0.066, 0.5502, 0.8732], ["Si", 0.7054, 0.4104, 0.7097], ["Si", 0.2307, 0.1803, 0.9807], ["O", 0.4442, 0.8822, 0.0122], ["O", 0.9385, 0.9117, 0.6657], ["O", 0.6206, 0.8806, 0.8302], ["Ta", 0.5235, 0.3915, 0.3757], ["O", 0.7873, 0.4495, 0.0508], ["Si", 0.423, 0.5317, 0.9331], ["Ta", 0.6624, 0.984, 0.9395], ["O", 0.4604, 0.5784, 0.5574], ["O", 0.9443, 0.7933, 0.0993], ["O", 0.661, 0.6333, 0.4991], ["O", 0.9723, 0.4055, 0.2821], ["O", 0.6773, 0.4296, 0.366], ["O", 0.4447, 0.4814, 0.294], ["O", 0.0669, 0.601, 0.5418], ["O", 0.3978, 0.5048, 0.8018], ["Si", 0.0497, 0.509, 0.2325], ["Si", 0.1833, 0.7591, 0.8101], ["O", 0.3234, 0.1863, 0.2582], ["O", 0.5324, 0.4614, 0.9774], ["O", 0.5703, 0.6972, 0.6999], ["O", 0.2243, 0.9761, 0.3872], ["O", 0.8034, 0.0803, 0.5737], ["O", 0.8548, 0.5187, 0.4277], ["Si", 0.6673, 0.7704, 0.7603], ["Ta", 0.9447, 0.1208, 0.9578], ["O", 0.2364, 0.2967, 0.0482], ["O", 0.5366, 0.0576, 0.9932], ["O", 0.2977, 0.7799, 0.3147], ["O", 0.7247, 0.6863, 0.8505], ["O", 0.7385, 0.8268, 0.6619], ["O", 0.3348, 0.9454, 0.1782], ["O", 0.9093, 0.8605, 0.444], ["Ta", 0.3544, 0.045, 0.3336], ["O", 0.4534, 0.113, 0.7368], ["O", 0.2606, 0.4954, 0.6162], ["Si", 0.3928, 0.2171, 0.8002], ["O", 0.126, 0.6699, 0.8968], ["Ta", 0.4128, 0.4549, 0.6473], ["O", 0.7457, 0.8959, 0.0407], ["O", 0.1066, 0.7946, 0.4484], ["O", 0.6586, 0.2776, 0.0241], ["O", 0.5727, 0.4166, 0.6853], ["O", 0.9781, 0.5748, 0.1364], ["Si", 0.9843, 0.924, 0.7888], ["Si", 0.5527, 0.9181, 0.4797], ["Ta", 0.8201, 0.9157, 0.5527], ["Si", 0.152, 0.5766, 0.641], ["O", 0.0735, 0.5976, 0.3301], ["Si", 0.4455, 0.2116, 0.2017], ["O", 0.732, 0.4488, 0.8373], ["O", 0.776, 0.0811, 0.9058], ["O", 0.773, 0.4979, 0.6311], ["O", 0.5072, 0.7948, 0.5138], ["O", 0.8799, 0.2532, 0.0146], ["O", 0.2888, 0.7476, 0.0801], ["Si", 0.2067, 0.4288, 0.0484], ["O", 0.4542, 0.293, 0.0975], ["Si", 0.894, 0.6801, 0.1582], ["O", 0.7591, 0.2856, 0.6783], ["O", 0.9318, 0.005, 0.0591]]}, "structure_after_r2scan": {"lattice_angstrom": [[11.858, 0.388, -0.023], [0.388, 11.757, -0.094], [-0.023, -0.094, 12.052]], "sites_fractional": [["O", 0.1079, 0.8791, 0.8089], ["O", 0.8855, 0.7062, 0.2904], ["O", 0.7846, 0.6658, 0.0754], ["O", 0.0805, 0.5197, 0.7446], ["O", 0.1369, 0.8634, 0.2353], ["O", 0.4501, 0.6567, 0.9631], ["O", 0.3071, 0.0751, 0.0201], ["O", 0.9281, 0.5765, 0.8981], ["Si", 0.5426, 0.6835, 0.5687], ["O", 0.3761, 0.1362, 0.4724], ["Si", 0.533, 0.3164, 0.0032], ["O", 0.9624, 0.0571, 0.8026], ["O", 0.8539, 0.7023, 0.5302], ["Ta", 0.7806, 0.5693, 0.9408], ["Ta", 0.4838, 0.1714, 0.5802], ["O", 0.6919, 0.8936, 0.4513], ["Si", 0.4155, 0.0048, 0.076], ["O", 0.3028, 0.7928, 0.8634], ["O", 0.9033, 0.8618, 0.8853], ["O", 0.3926, 0.2938, 0.6906], ["Si", 0.7645, 0.202, 0.5614], ["Si", 0.2649, 0.8276, 0.1893], ["Si", 0.7837, 0.5879, 0.527], ["O", 0.524, 0.2535, 0.3012], ["O", 0.1655, 0.455, 0.1695], ["O", 0.1072, 0.4554, 0.9536], ["Si", 0.3704, 0.7718, 0.9779], ["O", 0.6285, 0.2156, 0.5315], ["O", 0.3131, 0.4929, 0.0075], ["O", 0.1935, 0.6975, 0.6934], ["Si", 0.1915, 0.8466, 0.3625], ["O", 0.0946, 0.1467, 0.959], ["O", 0.8364, 0.2576, 0.4591], ["O", 0.4846, 0.9587, 0.3655], ["Ta", 0.9882, 0.698, 0.4258], ["O", 0.2785, 0.193, 0.8433], ["Si", 0.8872, 0.8818, 0.019], ["O", 0.7961, 0.3036, 0.2108], ["O", 0.5425, 0.0184, 0.5613], ["Si", 0.7741, 0.3232, 0.0794], ["O", 0.4869, 0.2589, 0.8913], ["O", 0.4674, 0.0782, 0.1877], ["O", 0.4484, 0.3552, 0.5147], ["Ta", 0.8371, 0.3715, 0.3508], ["Si", 0.0626, 0.5556, 0.8728], ["Si", 0.7175, 0.4177, 0.7057], ["Si", 0.2265, 0.1745, 0.966], ["O", 0.4427, 0.877, 0.0169], ["O", 0.9409, 0.8857, 0.6642], ["O", 0.6132, 0.8898, 0.8345], ["Ta", 0.5269, 0.3932, 0.3807], ["O", 0.7667, 0.4551, 0.0521], ["Si", 0.4203, 0.5269, 0.9358], ["Ta", 0.6598, 0.9907, 0.9428], ["O", 0.4496, 0.5893, 0.5637], ["O", 0.948, 0.7897, 0.0975], ["O", 0.6527, 0.6277, 0.5033], ["O", 0.9828, 0.399, 0.288], ["O", 0.6812, 0.4219, 0.3675], ["O", 0.446, 0.4892, 0.3029], ["O", 0.0579, 0.6032, 0.545], ["O", 0.3982, 0.5072, 0.8039], ["Si", 0.052, 0.5016, 0.2346], ["Si", 0.1825, 0.7598, 0.8132], ["O", 0.3152, 0.1964, 0.2666], ["O", 0.5303, 0.4512, 0.9797], ["O", 0.5621, 0.7094, 0.7001], ["O", 0.2325, 0.974, 0.3973], ["O", 0.8043, 0.068, 0.5714], ["O", 0.8546, 0.5154, 0.4303], ["Si", 0.6596, 0.7778, 0.7611], ["Ta", 0.9381, 0.1222, 0.9453], ["O", 0.2315, 0.2897, 0.0378], ["O", 0.5283, 0.0566, 0.0036], ["O", 0.3052, 0.775, 0.3099], ["O", 0.7141, 0.6889, 0.8519], ["O", 0.733, 0.8309, 0.6674], ["O", 0.3309, 0.9473, 0.1831], ["O", 0.9256, 0.8654, 0.4392], ["Ta", 0.3527, 0.0495, 0.3373], ["O", 0.4687, 0.1087, 0.7304], ["O", 0.259, 0.4941, 0.6174], ["Si", 0.4032, 0.2119, 0.7992], ["O", 0.1239, 0.6729, 0.8967], ["Ta", 0.4165, 0.4606, 0.6495], ["O", 0.7499, 0.9032, 0.0417], ["O", 0.1214, 0.7841, 0.4497], ["O", 0.6569, 0.2685, 0.0413], ["O", 0.5832, 0.4294, 0.6798], ["O", 0.9732, 0.566, 0.1406], ["Si", 0.9773, 0.9184, 0.7859], ["Si", 0.5591, 0.9145, 0.4724], ["Ta", 0.8228, 0.8994, 0.5503], ["Si", 0.1468, 0.5783, 0.643], ["O", 0.0783, 0.5943, 0.3289], ["Si", 0.4359, 0.2158, 0.2075], ["O", 0.7426, 0.4485, 0.8347], ["O", 0.7678, 0.0888, 0.908], ["O", 0.7851, 0.51, 0.6359], ["O", 0.5011, 0.801, 0.5106], ["O", 0.8777, 0.2601, 0.0086], ["O", 0.2794, 0.7555, 0.0771], ["Si", 0.2052, 0.4254, 0.0442], ["O", 0.4449, 0.2921, 0.101], ["Si", 0.8923, 0.6821, 0.1583], ["O", 0.7722, 0.2882, 0.6695], ["O", 0.9394, 0.0059, 0.047]]}, "run_times": ["r²SCAN and HSE06 on the channel's crystal in our DFT code (4 atoms): 11 s on 16 vCPUs (Intel Xeon).", "melt, quench and vibrations of the glass with PET-MAD, 6 runs (107 atoms): 2,480 to 3,565 s each on 4 vCPUs (AMD EPYC).", "r²SCAN relaxation of the glass in our DFT code, 6 runs (107 atoms): 156 to 542 s each on 16 vCPUs (Intel Xeon).", "levels of the glass in our DFT code, once with HSE06 and twice with dielectric-dependent PBE0, 6 runs (107 atoms): 221 to 719 s each on 16 vCPUs (AMD EPYC, Intel Xeon).", "melt and quench of the insulator on the channel with PET-MAD, 10 runs (303 atoms): 1,310 to 4,990 s each on 16 vCPUs (AMD EPYC).", "r²SCAN relaxation of the stack in our DFT code, 10 runs (393 atoms): 398 to 1,501 s each on 16 vCPUs (AMD EPYC, Intel Xeon)."]}